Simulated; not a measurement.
{"formula": "MgF2", "space_group": "Pbcn", "property": "phonon spectrum", "method": {"name": "harmonic phonons by finite displacements in r²SCAN", "program": "The DFT code for the forces and phonopy 4.13 for the interpolation, with our own scripts for the force constants and sums", "known_error": "In our tests of r²SCAN on insulators without moments, the highest optical frequency at Γ, without any longitudinal shift, was typically 1.3% from the measured one (91 crystals) and the entropy at 298 K 1.2% (62), with nine in ten within about 6 and 4%, but one soft polar mode was 30% too low."}, "notes": ["The force constants are from frozen waves at 9 distinct wavevectors, on a superlattice that is at least 13 Å across.", "The LO–TO splitting is from Born charges and ε∞ found by perturbation theory with r²SCAN.", "The optical frequencies at Γ are without the shift of the longitudinal modes.", "The sums over the modes are given whether or not the crystal survives to each temperature, and leave out anharmonicity and thermal expansion.", "An instability between the calculated wavevectors could be missed, as could a weak one to a uniform strain.", "The Debye temperature is that of a Debye spectrum with the same mean frequency, and can lie far from the usual one, which rests on the sound waves.", "The dispersion's lines are in the reciprocal axes of the conventional cell, and run from Γ up to the wave that doubles the primitive cell. A point with * is interpolated, which is least sure for the lowest branches, and can make a real mode imaginary. At ζ = 0 the longitudinal modes have their shift for that direction.", "Wavevectors q are in the reciprocal axes of the conventional cell.", "The remaining notes are on the crystal's structure and ground state.", "The gap of a halide in r²SCAN is typically 25 to 35% too narrow, by our tests."], "values": {"has_imaginary_modes": false, "highest_frequency_cm-1": 625, "optical_frequencies_at_gamma_cm-1": [149, 161, 188, 206, 232, 242, 245, 254, 256, 261, 275, 283, 285, 300, 304, 316, 334, 335, 390, 400, 404, 407, 410, 427, 433, 440, 440, 455, 455, 477, 493, 511, 525], "highest_longitudinal_frequency_at_gamma_cm-1": 625, "frequencies_at_zone_boundary_cm-1": {"q = (1/2, 1/2, 0)": [119, 119, 147, 147, 174, 174, 216, 216, 218, 218, 245, 245, 269, 269, 286, 286, 317, 317, 348, 348, 364, 364, 367, 367, 417, 417, 425, 425, 439, 439, 497, 497, 515, 515, 524, 524], "q = (0, 1/2, 0)": [121, 121, 127, 127, 195, 195, 209, 209, 221, 221, 239, 239, 291, 291, 306, 306, 318, 318, 329, 329, 356, 356, 390, 390, 408, 408, 418, 418, 448, 448, 473, 473, 486, 486, 580, 580], "q = (0, 0, 1/2)": [123, 123, 130, 130, 161, 161, 198, 198, 242, 242, 250, 250, 256, 256, 296, 296, 312, 312, 316, 316, 342, 342, 392, 392, 401, 401, 441, 441, 459, 459, 473, 473, 506, 506, 579, 579], "q = (1/2, 0, 0)": [137, 137, 141, 141, 186, 186, 207, 207, 223, 223, 239, 239, 253, 253, 313, 313, 316, 316, 336, 336, 344, 344, 396, 396, 405, 405, 417, 417, 443, 443, 460, 460, 498, 498, 581, 581], "q = (1/2, 0, 1/2)": [140, 140, 140, 140, 173, 173, 173, 173, 228, 228, 228, 228, 280, 280, 280, 280, 348, 348, 348, 348, 364, 364, 364, 364, 423, 423, 423, 423, 456, 456, 456, 456, 527, 527, 527, 527], "q = (0, 1/2, 1/2)": [159, 159, 159, 159, 188, 188, 188, 188, 245, 245, 245, 245, 283, 283, 283, 283, 318, 318, 318, 318, 346, 346, 346, 346, 426, 426, 426, 426, 452, 452, 452, 452, 550, 550, 550, 550], "q = (1/2, 1/2, 1/2)": [161, 161, 161, 161, 190, 190, 190, 190, 207, 207, 207, 207, 252, 252, 252, 252, 326, 326, 326, 326, 401, 401, 401, 401, 430, 430, 430, 430, 472, 472, 472, 472, 505, 505, 505, 505]}, "dispersion_cm-1": {"(ζ, 0, 0)": {"ζ = 0": [0, 0, 0, 149, 161, 188, 232, 235, 242, 245, 254, 256, 261, 283, 285, 293, 300, 304, 316, 334, 335, 390, 400, 407, 410, 410, 427, 433, 440, 440, 455, 477, 493, 511, 525, 625], "ζ = 1/4*": [77, 84, 115, 146, 168, 176, 219, 220, 231, 231, 246, 247, 272, 295, 303, 304, 305, 314, 315, 326, 340, 360, 388, 398, 405, 408, 425, 436, 436, 450, 471, 473, 477, 509, 540, 613], "ζ = 1/2": [137, 137, 141, 141, 186, 186, 207, 207, 223, 223, 239, 239, 253, 253, 313, 313, 316, 316, 336, 336, 344, 344, 396, 396, 405, 405, 417, 417, 443, 443, 460, 460, 498, 498, 581, 581]}, "(0, ζ, 0)": {"ζ = 0": [0, 0, 0, 149, 161, 188, 206, 232, 242, 245, 254, 256, 275, 283, 285, 297, 300, 304, 316, 334, 335, 390, 400, 404, 410, 423, 427, 433, 440, 455, 455, 477, 493, 511, 525, 614], "ζ = 1/4*": [61, 69, 106, 150, 177, 183, 213, 218, 224, 240, 249, 255, 259, 281, 296, 313, 323, 327, 328, 330, 334, 360, 389, 405, 405, 413, 418, 430, 450, 458, 460, 478, 481, 503, 546, 604], "ζ = 1/2": [121, 121, 127, 127, 195, 195, 209, 209, 221, 221, 239, 239, 291, 291, 306, 306, 318, 318, 329, 329, 356, 356, 390, 390, 408, 408, 418, 418, 448, 448, 473, 473, 486, 486, 580, 580]}, "(0, 0, ζ)": {"ζ = 0": [0, 0, 0, 149, 172, 188, 206, 232, 242, 245, 254, 256, 261, 275, 283, 285, 300, 316, 324, 334, 335, 390, 400, 404, 407, 410, 432, 440, 440, 455, 455, 477, 493, 511, 525, 623], "ζ = 1/4*": [65, 70, 118, 156, 163, 183, 185, 206, 233, 234, 245, 257, 260, 281, 283, 300, 310, 313, 326, 329, 341, 360, 392, 406, 410, 412, 414, 440, 445, 454, 470, 476, 509, 517, 530, 612], "ζ = 1/2": [123, 123, 130, 130, 161, 161, 198, 198, 242, 242, 250, 250, 256, 256, 296, 296, 312, 312, 316, 316, 342, 342, 392, 392, 401, 401, 441, 441, 459, 459, 473, 473, 506, 506, 579, 579]}}, "density_of_states": {"bin_width_cm-1": 40, "percent_of_modes": [0, 1, 2, 8, 9, 10, 10, 10, 10, 7, 12, 10, 6, 4, 2, 0]}, "mean_frequency_cm-1": 327, "mean_frequency_by_element_cm-1": {"Mg": 348, "F": 316}, "debye_temperature_of_the_mean_frequency_K": 627, "widest_gap_cm-1": 0, "zero_point_energy_meV_per_atom": 60.8, "vibrational_free_energy_meV_per_atom": {"50 K": 61, "100 K": 60, "200 K": 52, "298 K": 37, "600 K": -47, "1000 K": -215}, "vibrational_entropy_J_per_K_mol_atoms": {"50 K": 0.5, "100 K": 3.2, "200 K": 11.2, "298 K": 18.4, "600 K": 33.9, "1000 K": 46.2}, "isochoric_heat_capacity_J_per_K_mol_atoms": {"50 K": 1.6, "100 K": 7.1, "200 K": 16.0, "298 K": 20.0, "600 K": 23.5, "1000 K": 24.4}, "isochoric_specific_heat_at_298_K_J_per_g_K": 0.965, "mean_on_site_force_constant_N_per_m": {"Mg": 198, "F": 129}, "rms_displacement_along_one_axis_at_298_K_Å": {"Mg": 0.076, "F": 0.089}, "rms_displacement_along_one_axis_at_0_K_Å": {"Mg": 0.05, "F": 0.058}, "rms_displacement_by_axis_at_298_K_Å": {"Mg": {"a": 0.078, "b": 0.077, "c": 0.074}, "F": {"a": 0.091, "b": 0.089, "c": 0.086}}}, "measured": ["Measured on MgF2 (P42/mnm): Debye temperature 626 K (single crystal, 173 K, from elastic constants).", "Measured on MgF2 (rutile, P42/mnm): Debye temperature 602 K (from elastic constants).", "Measured on MgF2 (rutile type, P42/mnm): Debye temperature 602 K (derived from elastic constants).", "Measured on MgF2 (P42/mnm): heat capacity 61.59 J/(mol K), or 20.53 J/(K·mol of atoms) (298.15 K, evaluated compilation).", "Measured on MgF2 (P42/mnm): heat capacity 61.6 J/(mol K), or 20.5 J/(K·mol of atoms) (298 K).", "Measured on MgF2 (sellaite, P42/mnm): heat capacity 61.59 J/(mol K) (298 K).", "Measured on MgF2 (P42/mnm): highest zone-centre phonon 515 cm⁻¹ (polarized Raman scattering at room temperature).", "Measured on MgF2 (rutile, P42/mnm): standard entropy 57.2 J/(mol K) (298 K).", "Measured on MgF2 (rutile, P42/mnm): standard entropy 57.2 J/(mol K), or 19.1 J/(K·mol of atoms) (298 K).", "Measured on MgF2 (P42/mnm): standard entropy 57.2 J/(mol K) (298.15 K)."], "structure": {"cell": {"a": 4.582, "b": 5.554, "c": 5.045}, "sites": [["Mg", "4c", 0, 0.1565, 0.25], ["F", "8d", 0.2297, 0.1151, 0.5822]], "relaxed_in": "r²SCAN", "starting_structure": "a calculated one from the Materials Cloud three-dimensional crystals database, as copied in the data set Massive Atomic Diversity"}, "ground_state": {"method": "r²SCAN", "program": "dft", "energy_above_hull_meV_per_atom": 7, "magnetic_order": "none"}, "notes_on_the_results": {"notes": ["The zone's boundary is listed only where a wave doubles the cell. The softest mode there has 57% of its kinetic energy on Mg and 43% on F. Mg moves furthest.", "The spectrum has no gap wider than 6 cm⁻¹.", "The remaining notes are on the crystal's structure and ground state.", "The crystal lies 7 meV per atom above another structure of this formula, one from the Materials Project in space group P4_2/mnm."]}, "run_times": {"this_property": ["r²SCAN single point, 11 runs (12 atoms, 128 k-points): 8 to 15 s each on 4 vCPUs (AMD EPYC), summing to 2.4 min.", "r²SCAN single point, 53 runs: from 7 s (24 atoms, 64 k-points) to 22 s (48 atoms, 32 k-points) on 16 vCPUs (AMD EPYC), summing to 11 min.", "r²SCAN DFPT permittivity and Born charges with their ground state (12 atoms, 72 k-points, further k-points of its own for the field's response): 6 s on 16 vCPUs (AMD EPYC).", "phonopy, phonon spectrum and thermal properties from given force constants (12 atoms): 3 s on 4 vCPUs (AMD EPYC).", "phonopy, phonon density of states from given force constants (12 atoms): 2 s on 4 vCPUs (Intel Xeon).", "phonopy, phonon dispersion from given force constants (12 atoms): 1 s on 4 vCPUs (Intel Xeon).", "Together these used 3.0 vCPU-hours."]}}